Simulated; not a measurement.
{"formula": "MgGaAlS4", "space_group": "I-4", "property": "Seebeck coefficient against doping and temperature", "of": {"carriers": "holes"}, "method": {"name": "Boltzmann equation at a constant relaxation time, on r²SCAN's bands with spin–orbit coupling", "program": "The DFT code and BoltzTraP2 26.3.1", "known_error": "In our only tests with gaps over 1 eV in r²SCAN, on three oxides and TiCoSb, whose gaps reach 2.2 eV, it fell short of all 14 measured coefficients, typically by a third."}, "notes": ["BoltzTraP2 interpolated the bands from 274 k-points that symmetry leaves distinct, and misses further points near the edges by about 1 meV.", "Each mass is that of one parabolic band with as many holes and the same conductivity or Seebeck coefficient.", "The values without an axis are for grains of all orientations side by side.", "While one sign of carrier conducts, the coefficient depends on how the relaxation time changes with energy, and not on its length. The second set of values has scattering in proportion to the density of states, which in doped crystals missed measurements by more, nearly always falling short, and sometimes had the wrong sign.", "Doping only moves the Fermi level in the static crystal's bands, which is crude at 10²¹ per cm³. Phonon drag and polarons are left out, and whether the crystal can be so doped or so heated isn't calculated.", "The remaining notes are on the crystal's structure and ground state.", "The gap in r²SCAN is typically 20 to 30% too narrow, by our tests."], "caution": "Some of these results are doubtful; see the notes after them.", "structure": {"cell": {"a": 5.52, "c": 10.179}, "sites": [["Mg", "2a", 0, 0, 0], ["Ga", "2b", 0, 0, 0.5], ["Al", "2c", 0, 0.5, 0.25], ["S", "8g", 0.2314, 0.242, 0.3676]], "relaxed_in": "r²SCAN", "starting_structure": "a calculated one, made by putting other elements into a structure from the Materials Project or the Crystallography Open Database and relaxing it with the learned potential PET-OMat"}, "values": {"net_doping_per_cm3": [1e+18, 1e+19, 1e+20, 1e+21], "seebeck_coefficient_microvolt_per_K": {"300 K": [794, 596, 398, 203], "600 K": [843, 645, 446, 247], "900 K": [872, 674, 475, 276]}, "seebeck_coefficient_with_scattering_by_density_of_states_microvolt_per_K": {"300 K": [743, 545, 350, 178], "600 K": [867, 669, 472, 280], "900 K": [903, 705, 507, 309]}, "seebeck_coefficient_by_axis_microvolt_per_K": {"a": {"300 K": [792, 593, 395, 201], "600 K": [844, 646, 447, 248], "900 K": [876, 677, 479, 280]}, "c": {"300 K": [799, 600, 403, 207], "600 K": [842, 644, 445, 246], "900 K": [865, 667, 468, 269]}}, "conductivity_over_relaxation_time_1e18_per_ohm_m_s": {"300 K": [0.008, 0.08, 0.79, 7.4], "600 K": [0.0057, 0.057, 0.57, 5.5], "900 K": [0.0049, 0.049, 0.48, 4.7]}, "conductivity_over_relaxation_time_by_axis_1e18_per_ohm_m_s": {"a": {"300 K": [0.0079, 0.079, 0.78, 7.2], "600 K": [0.0056, 0.056, 0.56, 5.3], "900 K": [0.0048, 0.048, 0.48, 4.6]}, "c": {"300 K": [0.0083, 0.082, 0.82, 7.7], "600 K": [0.006, 0.06, 0.6, 5.7], "900 K": [0.005, 0.05, 0.5, 4.8]}}, "fermi_level_below_the_valence_band_top_eV": {"300 K": [-0.18, -0.12, -0.06, 0.01], "600 K": [-0.41, -0.29, -0.17, -0.05], "900 K": [-0.65, -0.47, -0.3, -0.11]}, "conductivity_mass_in_electron_masses": {"300 K": [3.5, 3.5, 3.5, 3.8], "600 K": [4.9, 4.9, 4.9, 5.2], "900 K": [5.8, 5.8, 5.8, 6.0]}, "seebeck_mass_in_electron_masses": {"300 K": [10, 10, 10, 9.9], "600 K": [7.5, 7.5, 7.5, 7.2], "900 K": [6.3, 6.3, 6.2, 6.1]}, "highest_power_factor_over_relaxation_time_1e10_W_per_m_K2_s": {"300 K": 31, "600 K": 33, "900 K": 36}, "doping_at_that_power_factor_per_cm3": {"300 K": 1e+21, "600 K": 1e+21, "900 K": 1e+21}, "seebeck_coefficient_at_that_power_factor_microvolt_per_K": {"300 K": 203, "600 K": 247, "900 K": 276}, "gap_of_these_bands_eV": 3.65}, "ground_state": {"method": "r²SCAN", "program": "dft", "energy_above_hull_meV_per_atom": 8, "magnetic_order": "none"}, "notes_on_the_results": {"notes": ["The bands have a gap of 3.65 eV, against a gap of 3.65 eV without spin–orbit coupling.", "Within 0.3 eV of their top, the valence bands have maxima at a point near k = (0.07, 0.53, 0.01) (4 valleys), at the zone-boundary point k = (0.5, 0.5, 0) (2 valleys), at Γ (one valley, 0.07 eV lower) and at Γ (one valley, 0.14 eV lower). Here k is in the reciprocal axes of the conventional cell. Valleys with a barrier of under 15 meV between them count as one.", "The highest power factor is sought among the dopings of 10¹⁷ to 10²¹ per cm³ that give the coefficient the carriers' own sign, and leave the Fermi level within 0.5 eV of the gap. At 300, 600 and 900 K it is still rising at one of those limits."]}, "run_times": {"this_property": ["r²SCAN+SOC single point with band energies, 3 runs (7 atoms, 4×4×4 k-mesh): from 13 s (bands at 39 k-points) to 35 s (bands at 206 k-points) on 16 vCPUs (Intel Xeon), summing to 65 s.", "BoltzTraP2, band interpolation and Boltzmann transport (7 atoms, 18 bands, 274 irreducible k-points): 8 s on 4 vCPUs (AMD EPYC).", "BoltzTraP2, band interpolation and search for valleys (7 atoms, 18 bands, 274 irreducible k-points): 4 s on 4 vCPUs (AMD EPYC).", "Together these used 18 vCPU-minutes."]}}